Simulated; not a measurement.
{"material": "amorphous SiO₂/largely crystalline HfO₂ with an oxide layer of 75% Sr and 25% Al", "family": "dipole layers between amorphous silica and largely crystalline hafnia", "design": {"dopant": "Al", "codopant": "Sr", "share": 75}, "added_cations_1e14_per_cm2": {"Al": 1.81, "Sr": 5.44}, "method": "Learned potentials made this structure. NEP89 quenched the two films, and PET-MAD relaxed them, and then, with every mass set to 25 u, melted the middle of the stack at 5000 K, held it at 3200 K for 4.5 ps, cooled it to 1400 K in 9 ps and then to 100 K, and relaxed it. r²SCAN at 500 eV (PAW, Γ point, dipole correction) then relaxed it for up to 12 steps, towards 0.12 eV/Å. Atoms tagged 0 stayed where the potentials put them, and those tagged 2 moved as one body. The undoped stacks' and crystalline oxides' values were calculated beforehand in the DFT code, with the same PAW files. A threshold shift is the vacuum step of a blank, which is the same stack with a layer of HfO₂, less this stack's.", "check_against_measurements": "This method missed its check: for six elements, differences between mean shifts were 0.32 V off, where 0.25 was allowed and predicting no change gives 0.44. That supports a large change's direction, and not its size. The other quantities are unchecked. Measured with Al alone, in other stacks: +40 mV for each 10¹⁴/cm² (Suarez-Segovia et al., IEEE Electron Device Letters), and +0.12 V for 0.56 nm of its oxide (Zheng et al., IEEE Transactions on Electron Devices, 2022). Measured with Sr alone, in other stacks: the most negative of five caps of unknown dose (Kirsch et al., Applied Physics Letters, 2008), whose shifts were 0.25 to 0.6 V in size (Sivasubramani et al., VLSI Symposium 2007).", "limits": "There is no silicon channel, gate metal or fixed charge, and the layer was put at the interface by hand. The potentials have no explicit long-range electrostatics. PET-MAD's energies favour large dipoles more than r²SCAN's do, so it probably exaggerates differences between layers. The slab's free faces can set its gap. The melt's height is fixed by an assumed volume for each oxide, which the added thickness mostly repeats.", "note": "This is one small glass. Its step scatters from glass to glass by 0.6 to 1.2 V, depending on the layer, so only the mean of many is a prediction. A state's shares are as the DFT code divides it among the atoms, and another division would give other shares.", "zero_of_the_shifts": "The blank only adds HfO₂ to HfO₂, which should shift nothing, yet its vacuum step lies 0.26 ± 0.05 V from that of the stack with no layer, for an unknown cause. So the zero of these shifts is unsure by about that much, and those from the blank were mostly more negative than the measured ones.", "threshold_shift_of_all_cells_V": {"mean": -0.864, "standard_error": 0.083, "cells": 128, "mean_from_the_stack_with_no_layer": -0.599}, "r2SCAN": {"vacuum_step_hafnia_less_silica_eV": -0.927, "slab_gap_eV": 3.702, "highest_filled_state_shares": {"O": 0.94, "Si": 0.0, "Hf": 0.01, "Sr": 0.02, "Al": 0.02}, "lowest_empty_state_shares": {"O": 0.49, "Si": 0.02, "Hf": 0.47, "Sr": 0.03, "Al": 0.0}, "threshold_shift_V": -0.681, "largest_force_left_eV_per_angstrom": 0.384, "dopants": {"Al": {"effective_coordination_number": 4.15, "oxygen_bond_angstrom": 1.819, "share_of_its_oxygens_on_Si": 0.33, "share_of_its_oxygens_on_Hf": 0.56}, "Sr": {"effective_coordination_number": 5.82, "oxygen_bond_angstrom": 2.55, "share_of_its_oxygens_on_Si": 0.67, "share_of_its_oxygens_on_Hf": 0.37}}, "Si_O_Si_bridges": 42, "oxygens_on_one_Si": 13, "O_O_bonds": 0}, "structure_from_the_learned_potentials": {"cell_angstrom": [10.5, 10.5, 28.0], "elements": "O O O Si O Si O Si O O O Si Si O Si O Si O O Si O O O Si Si O O O Si Si O Si O Si O Si O Si O Si O O Si O Si O O O O Si O O O O O O O O O O Si O Si O Si O O O O O Si O Hf Hf O Hf O O O O O O Hf O Hf Hf O Hf O Hf O O O O O Hf Hf Hf O O Hf O Hf O O O O Hf Hf O O O Hf O O O Hf O O Hf O O O Hf O O O O O O Hf O Hf O O O Hf O O Hf O O Hf O O O Sr Al Sr Al O O O Sr Sr Sr O O O O Sr", "tags": "11101001101000111110100100000011100101010110010010110101001111001000111022211212212212111122111211121212112121212212112221222121211121221212122111111111111111111", "positions_angstrom": [[2.768, 5.752, 9.777], [4.115, 0.924, 12.131], [4.647, 0.153, 9.642], [3.048, 6.274, 8.284], [5.938, 6.422, 9.999], [3.704, 4.766, 5.818], [3.866, 1.414, 7.329], [4.642, 10.218, 11.226], [1.432, 9.852, 12.609], [5.513, 8.206, 5.204], [6.835, 4.788, 12.068], [8.765, 9.824, 6.137], [5.03, 0.634, 8.146], [2.208, 0.648, 5.38], [2.026, 8.801, 11.542], [6.124, 9.847, 11.836], [5.768, 7.513, 8.811], [8.003, 7.984, 11.533], [8.407, 1.845, 9.653], [8.962, 6.721, 6.328], [3.053, 5.084, 12.366], [8.94, 5.704, 7.607], [10.147, 10.12, 5.292], [2.116, 6.298, 13.181], [7.987, 1.631, 8.123], [7.657, 6.452, 5.357], [0.04, 3.918, 8.765], [5.44, 9.821, 7.254], [5.764, 9.775, 5.647], [8.961, 4.293, 8.404], [3.688, 8.924, 11.513], [8.318, 8.852, 10.182], [0.238, 0.55, 9.398], [3.611, 1.467, 5.729], [2.461, 5.691, 5.216], [5.2, 1.913, 15.537], [8.666, 0.412, 7.326], [9.596, 1.072, 10.401], [1.766, 6.825, 7.462], [0.528, 9.525, 8.928], [6.324, 6.992, 7.401], [7.722, 4.497, 9.564], [3.283, 4.612, 10.79], [6.371, 1.542, 8.196], [6.106, 6.777, 5.796], [8.768, 10.28, 10.926], [8.414, 3.063, 7.474], [5.112, 5.533, 5.393], [1.631, 8.945, 9.952], [1.471, 6.856, 5.853], [6.905, 8.676, 9.288], [9.645, 8.637, 9.223], [4.819, 0.511, 5.052], [1.645, 7.307, 12.007], [8.879, 8.308, 6.733], [4.872, 4.163, 10.554], [3.632, 4.993, 7.439], [3.628, 3.132, 5.406], [3.205, 6.986, 14.151], [0.1, 4.874, 11.279], [7.114, 8.77, 12.696], [6.054, 2.201, 17.004], [1.202, 9.896, 5.799], [1.726, 8.403, 5.319], [6.452, 4.984, 10.525], [1.096, 9.805, 7.403], [4.09, 7.516, 8.482], [7.354, 10.024, 5.32], [10.414, 2.296, 11.136], [2.204, 3.374, 10.511], [0.559, 3.721, 10.35], [10.402, 6.494, 5.586], [4.362, 9.39, 22.514], [9.619, 9.385, 22.526], [5.509, 0.637, 22.948], [0.257, 9.47, 18.916], [8.724, 0.637, 15.847], [0.582, 2.385, 21.13], [9.459, 0.531, 19.164], [5.834, 5.889, 21.129], [5.505, 4.14, 22.943], [8.075, 1.994, 13.195], [4.358, 5.887, 22.513], [8.365, 2.386, 20.943], [2.75, 0.676, 17.411], [1.7, 0.637, 21.412], [6.439, 5.883, 17.109], [7.856, 7.536, 17.326], [0.876, 1.962, 17.197], [7.889, 4.311, 17.424], [0.585, 9.387, 21.131], [8.36, 5.889, 20.942], [1.338, 9.677, 17.221], [4.275, 4.241, 19.223], [3.759, 1.068, 15.654], [1.695, 7.636, 21.408], [10.379, 5.947, 15.806], [5.172, 2.422, 18.913], [6.775, 7.566, 19.214], [3.069, 0.642, 22.887], [2.551, 4.276, 17.887], [0.262, 7.632, 22.941], [5.272, 5.959, 18.864], [5.504, 7.638, 22.945], [4.186, 0.59, 18.875], [6.642, 0.693, 19.259], [8.323, 0.638, 22.905], [5.329, 9.388, 18.784], [4.359, 2.387, 22.516], [6.746, 4.096, 19.153], [3.108, 5.884, 20.924], [9.165, 9.024, 17.768], [1.696, 4.135, 21.409], [3.114, 9.398, 20.926], [9.19, 4.093, 15.732], [5.84, 9.39, 21.134], [0.005, 2.26, 19.014], [8.797, 2.604, 17.976], [3.065, 4.138, 22.882], [9.617, 2.383, 22.526], [0.58, 5.884, 21.126], [1.466, 0.688, 19.306], [8.319, 7.638, 22.899], [6.95, 4.138, 21.425], [0.262, 4.134, 22.944], [1.421, 7.821, 19.237], [3.112, 2.385, 20.925], [3.498, 2.602, 17.621], [3.066, 7.639, 22.877], [1.175, 4.418, 16.426], [8.048, 0.452, 17.705], [1.204, 3.96, 19.286], [9.614, 5.883, 22.525], [8.855, 7.294, 15.571], [8.319, 4.136, 22.899], [8.369, 9.395, 20.943], [2.623, 7.792, 17.631], [0.266, 0.634, 22.946], [4.26, 7.708, 19.082], [6.954, 0.638, 21.428], [6.083, 0.795, 14.717], [5.839, 2.388, 21.135], [6.949, 7.638, 21.426], [9.055, 5.848, 17.757], [0.484, 2.384, 14.31], [6.138, 7.871, 13.585], [9.304, 3.971, 13.038], [0.206, 2.972, 15.86], [1.926, 1.737, 12.668], [7.823, 0.742, 14.322], [3.875, 9.296, 17.111], [8.123, 9.63, 13.642], [3.553, 5.966, 17.446], [4.306, 9.328, 14.354], [10.288, 9.316, 14.956], [5.256, 5.668, 14.005], [5.108, 3.271, 14.685], [0.752, 5.801, 13.971], [1.164, 7.273, 16.382], [6.675, 9.363, 17.266], [5.969, 2.428, 12.421]]}, "structure_after_r2SCAN": {"cell_angstrom": [10.5, 10.5, 28.0], "elements": "O O O Si O Si O Si O O O Si Si O Si O Si O O Si O O O Si Si O O O Si Si O Si O Si O Si O Si O Si O O Si O Si O O O O Si O O O O O O O O O O Si O Si O Si O O O O O Si O Hf Hf O Hf O O O O O O Hf O Hf Hf O Hf O Hf O O O O O Hf Hf Hf O O Hf O Hf O O O O Hf Hf O O O Hf O O O Hf O O Hf O O O Hf O O O O O O Hf O Hf O O O Hf O O Hf O O Hf O O O Sr Al Sr Al O O O Sr Sr Sr O O O O Sr", "tags": "11101001101000111110100100000011100101010110010010110101001111001000111022211212212212111122111211121212112121212212112221222121211121221212122111111111111111111", "positions_angstrom": [[2.861, 5.728, 9.773], [4.338, 0.728, 12.111], [4.715, 0.107, 9.636], [3.048, 6.274, 8.284], [5.903, 6.365, 10.0], [3.704, 4.766, 5.818], [3.866, 1.414, 7.329], [4.783, 10.028, 11.161], [1.562, 9.676, 12.491], [5.513, 8.206, 5.204], [6.903, 4.64, 11.996], [8.765, 9.824, 6.137], [5.03, 0.634, 8.146], [2.208, 0.648, 5.38], [2.136, 8.645, 11.4], [6.198, 9.514, 11.819], [5.736, 7.452, 8.801], [8.132, 7.705, 11.274], [8.4, 1.872, 9.664], [8.962, 6.721, 6.328], [3.321, 4.984, 12.249], [8.94, 5.704, 7.607], [10.147, 10.12, 5.292], [2.348, 6.122, 13.041], [7.987, 1.631, 8.123], [7.657, 6.452, 5.357], [0.04, 3.918, 8.765], [5.44, 9.821, 7.254], [5.764, 9.775, 5.647], [8.961, 4.293, 8.404], [3.794, 8.754, 11.364], [8.324, 8.694, 9.973], [0.153, 0.374, 9.724], [3.611, 1.467, 5.729], [2.461, 5.691, 5.216], [5.685, 1.74, 15.046], [8.666, 0.412, 7.326], [9.403, 1.06, 10.682], [1.766, 6.825, 7.462], [0.516, 9.499, 8.953], [6.324, 6.992, 7.401], [7.77, 4.509, 9.554], [3.426, 4.518, 10.666], [6.371, 1.542, 8.196], [6.106, 6.777, 5.796], [8.474, 10.141, 10.625], [8.414, 3.063, 7.474], [5.112, 5.533, 5.393], [1.7, 8.822, 9.843], [1.471, 6.856, 5.853], [6.851, 8.6, 9.214], [9.705, 8.49, 9.111], [4.819, 0.511, 5.052], [1.793, 7.177, 11.953], [8.879, 8.308, 6.733], [4.992, 4.038, 10.386], [3.632, 4.993, 7.439], [3.628, 3.132, 5.406], [3.348, 6.868, 14.097], [0.397, 4.919, 11.159], [7.352, 8.461, 12.507], [6.484, 2.124, 16.505], [1.202, 9.896, 5.799], [1.726, 8.403, 5.319], [6.485, 4.939, 10.478], [1.096, 9.805, 7.403], [4.09, 7.516, 8.482], [7.354, 10.024, 5.32], [10.534, 2.373, 10.96], [2.364, 3.302, 10.336], [0.704, 3.696, 10.245], [10.402, 6.494, 5.586], [4.893, 8.989, 21.91], [10.15, 8.984, 21.922], [6.04, 0.236, 22.344], [0.734, 9.027, 18.293], [9.289, 0.542, 15.314], [1.114, 1.984, 20.525], [9.958, 0.124, 18.559], [6.366, 5.488, 20.525], [6.036, 3.738, 22.339], [8.701, 1.452, 12.257], [4.889, 5.485, 21.909], [8.896, 1.984, 20.339], [3.197, 0.269, 16.853], [2.231, 0.236, 20.807], [6.727, 5.494, 16.548], [8.19, 7.122, 16.739], [1.297, 1.384, 16.614], [8.097, 3.84, 16.865], [1.117, 8.986, 20.526], [8.891, 5.487, 20.338], [1.797, 9.215, 16.576], [4.626, 3.873, 18.611], [4.408, 0.712, 15.219], [2.226, 7.234, 20.803], [10.598, 5.428, 15.514], [5.521, 2.083, 18.425], [7.169, 7.202, 18.633], [3.6, 0.24, 22.282], [2.881, 3.871, 17.186], [0.793, 7.23, 22.337], [5.621, 5.572, 18.344], [6.036, 7.236, 22.34], [4.662, 0.206, 18.306], [7.144, 0.303, 18.634], [8.854, 0.236, 22.3], [5.761, 8.995, 18.197], [4.891, 1.985, 21.912], [7.129, 3.667, 18.657], [3.639, 5.482, 20.32], [9.58, 8.618, 17.152], [2.227, 3.734, 20.804], [3.645, 8.997, 20.322], [9.217, 3.699, 15.16], [6.371, 8.989, 20.53], [0.526, 1.844, 18.424], [9.393, 2.284, 17.302], [3.596, 3.737, 22.278], [10.148, 1.981, 21.921], [1.111, 5.483, 20.521], [1.972, 0.228, 18.713], [8.851, 7.236, 22.295], [7.481, 3.736, 20.821], [0.793, 3.733, 22.339], [1.967, 7.462, 18.664], [3.644, 1.984, 20.321], [3.848, 2.202, 17.094], [3.597, 7.238, 22.272], [1.22, 3.804, 16.054], [8.539, 0.002, 17.149], [1.72, 3.54, 18.72], [10.145, 5.482, 21.92], [9.149, 6.825, 15.02], [8.85, 3.735, 22.295], [8.9, 8.994, 20.339], [3.048, 7.356, 16.957], [0.797, 0.233, 22.342], [4.652, 7.31, 18.426], [7.486, 0.237, 20.824], [6.769, 0.894, 14.159], [6.37, 1.986, 20.531], [7.481, 7.237, 20.822], [9.274, 5.418, 17.257], [0.513, 2.127, 13.847], [6.474, 7.572, 13.5], [9.482, 3.928, 12.69], [0.115, 2.319, 15.49], [2.04, 1.544, 12.307], [8.435, 0.514, 13.74], [4.319, 8.914, 16.538], [8.478, 9.314, 13.334], [3.949, 5.525, 16.759], [4.648, 9.081, 14.008], [10.706, 8.744, 14.452], [5.484, 5.445, 14.019], [5.362, 3.07, 14.228], [1.04, 5.475, 13.742], [1.327, 6.716, 16.209], [7.103, 9.008, 16.659], [6.26, 2.188, 11.959]]}, "run_times": ["melt and quench of 2 cells with the learned potential PET-MAD, 64 runs (161 atoms): 2,512 to 5,317 s each on 4 vCPUs (AMD EPYC, Intel Xeon).", "r²SCAN relaxation, 128 runs (161 atoms): 124 to 1,238 s each on 16 vCPUs (AMD EPYC, Intel Xeon).", "HSE06 single point, 4 runs (161 atoms): 548 to 778 s each on 16 vCPUs (AMD EPYC, Intel Xeon)."]}